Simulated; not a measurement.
{"formula": "Fe5Se4", "space_group": "I4/m", "property": "magnetic ground state among collinear orders", "method": {"name": "r²SCAN", "program": "dft", "known_error": "On metals of V to Ni other than oxides and halides in our tests, it told rightly whether a magnet has a net moment or is an antiferromagnet in 82 of 96, made strong magnets' net moments 14% too large on average, and gave moments to 13 of 22 that have no magnetic order. Its competing phases and elements may have used any of our builds. Put on one zero, their energies agreed within 0.13 meV per atom in nine of ten, but about one magnetic run in fifty ended in another state."}, "notes": ["The moments are spins alone, and a site's is that within a sphere whose radius is about 0.4 of its atom's shortest bond.", "A label such as Fe1 counts that element's sites, in the structure's order.", "Plain r²SCAN's moments in the antiferromagnetic metals that we tested were about right where the measured ones are large, but 1 to 2 μB too high where those are about 2 μB or less. Plain r²SCAN also gives moments, small or large, to many metals that have no magnetic order.", "r²SCAN puts the magnetic metals Cr, Fe and Co too low in energy beside many of their compounds, so this crystal's energy above the hull may be too high."], "caution": "Some of these results are doubtful; see the notes after them.", "structure": {"cell": {"a": 8.866, "c": 3.903}, "sites": [["Fe", "2a", 0, 0, 0], ["Fe", "8h", 0.3335, 0.3971, 0], ["Se", "8h", 0.0678, 0.2725, 0]], "relaxed_in": "r²SCAN", "starting_structure": "a calculated one from the Alexandria database"}, "values": {"magnetic_order": "antiferromagnetic", "kind_of_order_is_decided_in_this_method": true, "net_moment_μB_per_formula_unit": 0.0, "site_moments_μB": {"Fe1": [2.64, -2.64], "Fe2": [3.04, -3.04], "Se": [0.03, -0.03]}, "list_of_orders": [{"order": "the ground state's order (spins opposed in none of the Fe2–Fe2 pairs at 2.50 Å, none of the Fe1–Fe2 pairs at 2.60 Å, none of the Fe2–Fe2 pairs at 3.54 Å, all at 3.58 Å, all of the Fe1–Fe2 pairs at 4.63 Å and all of the Fe2–Fe2 pairs at 4.75 Å)", "energy_meV_per_magnetic_atom": -19.8}, {"order": "spins opposed in none of the Fe2–Fe2 pairs at 2.50 Å, none of the Fe1–Fe2 pairs at 2.60 Å, none of the Fe2–Fe2 pairs at 3.54 Å, half at 3.58 Å, half of the Fe1–Fe2 pairs at 4.63 Å and half of the Fe2–Fe2 pairs at 4.75 Å", "energy_meV_per_magnetic_atom": -7.4}, {"order": "parallel spins", "energy_meV_per_magnetic_atom": 0}, {"order": "spins opposed in all of the Fe2–Fe2 pairs at 2.50 Å, half of the Fe1–Fe2 pairs at 2.60 Å, none of the Fe2–Fe2 pairs at 3.54 Å, none at 3.58 Å, half of the Fe1–Fe2 pairs at 4.63 Å and all of the Fe2–Fe2 pairs at 4.75 Å", "energy_meV_per_magnetic_atom": 233}]}, "ground_state": {"method": "r²SCAN", "program": "dft", "energy_above_hull_meV_per_atom": 100}, "notes_on_the_results": {"notes": ["By their coarse meshes of k-points, the list's energies can be several meV off.", "Spins are parallel out to 3.47 Å, and opposed in all of the Fe2–Fe2 pairs at 3.58 Å and in none of the Fe1–Fe1 pairs at 3.90 Å.", "This is the lowest state found from 13 collinear starts. The list's distances and energies, per Fe, are from rougher runs with fewer k-points, on the structure relaxed from parallel spins. With the two compared states relaxed and with the full k-points, this state lies 24 meV per Fe below parallel spins. The list leaves out further states, from +7.7 up."]}}